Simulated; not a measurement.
{"formula": "CsPbDyI6", "space_group": "P312", "property": "effective masses", "method": {"name": "r²SCAN+rVV10 without spin–orbit coupling or phonons, as the bare bands' conductivity masses, averaged over each edge's carriers at 300 K", "program": "Our DFT code and BoltzTraP2 26.3.1"}, "notes": ["A carrier's mass is the harmonic mean over directions.", "The distance to the next band is the least at one k-point, among the states within 0.1 eV of the edge.", "Spin–orbit coupling on its heavy atoms can change the masses markedly.", "Real 4f levels, which are left out, can lie within the gap, and then take the place of a band edge.", "Coordinates of k are in the reciprocal axes of the conventional cell.", "The remaining notes are on the crystal's structure and ground state.", "Dy is calculated as trivalent, with its 4f electrons held in the core, so their moment and levels are left out. Its PAW file is pslibrary's, regenerated with an added f projector that was set by agreement with VASP.", "The gap in r²SCAN+rVV10 is usually too narrow, but the 4f levels that are left out, above all Pr's and Tb's, can really lie inside a wide gap, and make the real one narrower still.", "With spin–orbit coupling a gap in r²SCAN+rVV10 is usually too narrow, so it needn't be nearer the real one than the gap without.", "The ground state's values with spin–orbit coupling are our DFT code's without it, plus the changes that VASP finds in r²SCAN, since our DFT code can't add it with our PAW files that hold 4f electrons in the core."], "caution": "Some of these results are doubtful; see the notes after them.", "structure": {"cell": {"a": 8.137, "c": 7.827}, "sites": [["Cs", "1a", 0, 0, 0], ["Pb", "1d", "1/3", "2/3", 0.5], ["Dy", "1f", "2/3", "1/3", 0.5], ["I", "6l", 0.3903, 0.0175, 0.7317]], "relaxed_in": "r²SCAN+rVV10", "starting_structure": "a calculated one from the Alexandria database"}, "values": {"electron_mass_mₑ": 3.1, "electron_masses_by_direction_mₑ": {"in the ab plane": 2.2, "along c": 18}, "electron_density_of_states_mass_mₑ": 4.1, "effective_density_of_conduction_states_at_300_K_per_cm3": 2e+20, "conduction_bottom_at": "near k = (0.33, 0.33, 0.31)", "distance_to_the_next_conduction_band_eV": 0.1, "hole_mass_mₑ": 3.9, "hole_masses_by_direction_mₑ": {"in the ab plane": 3.5, "along c": 5.2}, "hole_density_of_states_mass_mₑ": 4.2, "effective_density_of_valence_states_at_300_K_per_cm3": 2.2e+20, "valence_top_at": "near k = (0.33, 0.33, 0.31)", "distance_to_the_next_valence_band_eV": 0.3}, "ground_state": {"method": "r²SCAN+rVV10", "program": "our DFT code", "energy_above_hull_meV_per_atom": 46, "magnetic_order_without_4f_moments": "none"}, "notes_on_the_results": {"notes": ["The remaining notes are on the crystal's structure and ground state.", "The ground state's band edges weren't searched for again with spin–orbit coupling, so its gap with that may be too wide."], "on_the_method": {"known_error": "We have no test on bands as narrow as its electrons' and holes', whose masses depend strongly on the functional, and whose real carriers often hop as small polarons."}}, "run_times": {"this_property": ["Our DFT code, r²SCAN+rVV10 single point with band energies, 3 runs (9 atoms, 3×3×3 k-mesh): from 20 s (bands at 2 k-points) to 31 s (bands at 24 k-points) on 4 vCPUs (Intel Xeon), summing to 80 s.", "Our DFT code, r²SCAN+rVV10 single point with band energies, 3 runs (9 atoms, 3×3×3 k-mesh): from 33 s (bands at 127 k-points) to 62 s (bands at 320 k-points) on 16 vCPUs (Intel Xeon), summing to 2.5 min.", "BoltzTraP2, band interpolation and Boltzmann transport (9 atoms, 8 bands, 143 irreducible k-points): 4 s on 4 vCPUs (AMD EPYC).", "Together these used 45 vCPU-minutes."]}}